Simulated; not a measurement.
{"formula": "La2Mg16Ru", "space_group": "R3m", "property": "orbital make-up of the electronic states", "method": {"name": "r²SCAN, with Löwdin's projections of the states", "program": "our DFT code", "known_error": "In our tests on 61 crystals, our DFT code and VASP agreed within 0.05 eV on a centre and 1 point on a share nine times in ten, but another choice of orbitals often changes a share by 10 to 60% of itself, and typically moves a centre by 0.1 eV, or by 0.3 for an early metal's d and 0.7 for a metal's p."}, "notes": ["Our DFT code projects the states on free atoms' orbitals, made orthogonal by Löwdin's method, and our own script averages over energy, so counts and shares are approximate.", "A shell's centre is the mean energy of the middle 80% of its filled states, over all its element's atoms, and its marks are the means around their 10% and 90% points. Its count includes its share of the bonds, so a formally empty shell has one too.", "Energies are from the Fermi level, and states are counted down to −12 eV, or −17 for La 5d. A shell may have gaps between its marks, so its centre is a mean and needn't be a level. Weight in a distant band can pull a mark far out, and the centre too.", "Densities of states are of both spins, and are converged to about 5%, except beside narrow peaks and in dips. Those at the Fermi level are averaged over about 0.1 eV, so beside a steep edge they take in its tail.", "The d shell of La is wide enough to take in part of the neighbours' states, so its weight in the filled states and at the Fermi level can be too high.", "The f shell of La is empty in the free atom, so its count is mixed in from other states, and its weight in the filled states and at the Fermi level depends much on the projection."], "caution": "Some of these results are doubtful; see the notes after them.", "values": {"filled_shells": {"La 5d": {"electrons_per_atom": 2.9, "centre_eV": -1.42, "lower_mark_eV": -3.4, "upper_mark_eV": -0.3}, "La 4f": {"electrons_per_atom": 0.2, "centre_eV": -1.27, "lower_mark_eV": -2.5, "upper_mark_eV": -0.2}, "Ru 4d": {"electrons_per_atom": 7.9, "centre_eV": -1.68, "lower_mark_eV": -2.8, "upper_mark_eV": -0.7}}, "states_at_the_fermi_level_per_eV_per_atom": 0.45, "mean_states_per_eV_per_atom_in_ranges_from_the_fermi_level": {"−1.5 to 0 eV": 0.58, "−0.3 to 0 eV": 0.45, "0 to 0.3 eV": 0.47, "0 to 1.5 eV": 0.52}, "shares_at_the_fermi_level_percent": {"La 5d": 26, "Ru 4d": 8, "La 4f": 2, "the rest": 63}, "states_at_the_fermi_level_per_eV_per_atom_of_its_element": {"La 5d": 1.13, "La 4f": 0.097, "Ru 4d": 0.71}}, "structure": {"cell": {"a": 10.351, "c": 14.789}, "sites": [["La", "3a", 0, 0, 0], ["La", "3a", 0, 0, 0.3686], ["Mg", "3a", 0, 0, 0.6359], ["Mg", "9b", 0.1636, 0.8364, 0.1873], ["Mg", "9b", 0.1644, 0.8356, 0.8801], ["Mg", "9b", 0.1698, 0.8302, 0.5343], ["Mg", "18c", 0.0389, 0.3715, 0.3699], ["Ru", "3a", 0, 0, 0.8318]], "relaxed_in": "r²SCAN", "starting_structure": "a calculated one from the Alexandria database"}, "ground_state": {"method": "r²SCAN", "program": "our DFT code", "energy_above_hull_meV_per_atom": 64, "magnetic_order": "none"}, "notes_on_the_results": {"notes": ["Within 1.5 eV of the Fermi level the density of states, per eV and atom and averaged over about 0.1 eV, is highest (1.66) at the upper end of that range. Within 1.5 eV of the Fermi level it is lowest (0.31) at +0.50 eV.", "The rest of the states lies in shells that aren't named, such as most elements' outer s, or in no orbital, as between the atoms. At the Fermi level it is so large that the named shells are a poor description. Most metals' empty p shells aren't projected on, so their neighbours' counts and shares take in part of that weight."]}, "run_times": {"this_property": ["Our DFT code, r²SCAN single point with density of states (19 atoms, 5×5×5 k-mesh, 9×9×9 k-mesh for the density of states): 2.1 min on 16 vCPUs (Intel Xeon)."]}}